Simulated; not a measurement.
{"formula": "CoO", "space_group": "R-3m", "property": "the optical frequencies, with the atoms that move in each", "method": {"name": "lattice dynamics at Γ, starting from the crystal as relaxed in PBE", "program": "our DFT code", "run_in": "PBE", "as_run": ["Our DFT code calculated the vibrations at Γ by perturbation theory in PBE, for the relaxed crystal, in its magnetic order."], "in_general": "The harmonic frequencies at the zone centre of the primitive cell are calculated in the ground state's own method and magnetic order, for a metal or an insulator. They leave out the longitudinal shift, anharmonicity and the rest of the zone, so they can't show that a crystal is stable. Against 15 or more crystals' measurements, r²SCAN's and HSE06's highest frequency was typically 2 or 3% off, more if soft. Our DFT code gives the force constants, or VASP the forces on displaced atoms, from which our own scripts take them. The scripts impose the crystal's symmetry and the acoustic sum rule, and find the modes.", "caveats": ["The ground state's runs didn't search the filling of the open d or f shell, so a state of lower energy, perhaps with a gap, may have been missed."]}, "notes": ["Our DFT code calculated the vibrations at Γ by perturbation theory in PBE, for the relaxed crystal, in its magnetic order."], "values": {"lowest_optical_vibration_at_Γ_in_cm⁻¹": 333, "highest_vibration_at_Γ_without_the_longitudinal_shift_in_cm⁻¹": 353}, "structure": {"cell": {"a": 2.823, "c": 8.019}, "sites": [["Co", "3a", 0, 0, 0], ["O", "3b", 0, 0, 0.5]], "relaxed_in": "PBE", "starting_structure": "a measured one from the Crystallography Open Database"}, "notes_on_the_results": {"notes": ["Optical vibrations at Γ in cm⁻¹, each with the element that has the largest share of its kinetic energy: 333 (×2, 79% O), 353 (79% O).", "Each element's frequency in cm⁻¹, if one of its atoms moved in every primitive cell, all in step, with the other atoms held, as a root mean square over sites and directions: Co 157 and O 301. That leaves out the forces between an atom and its own copies, the nearest 2.8 Å away, so an atom that moved alone could be far faster. The root mean square of all the frequencies at Γ, with the three acoustic ones as zero, is 240 cm⁻¹."]}, "run_times": {"this_calculation": ["Our DFT code, PBE DFPT Γ-point phonons with their ground state (4 atoms, 5,776 k-points, spin-polarised): 40 min on 16 vCPUs (Intel Xeon)."]}}